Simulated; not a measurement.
{"material": "amorphous AlGaO₃ on Ge", "family": "amorphous insulators on silicon, germanium and other cubic channels", "design": {"channel": "Ge", "host": "Al", "guest": "Ga", "share": 0.5, "nitrogen": 0}, "what": "one periodic stack of amorphous AlGaO₃ and Ge(001), with two interfaces", "formula": "Al30Ga30Ge88O106", "method": "A stack is periodic, with two abrupt interfaces on Ge(001), and has no native oxide, interlayer, hydrogen or fixed charge. The insulator has just enough extra anions to take the electrons of the faces' cut bonds. The insulator was melted and quenched between the faces by the learned potential PET-MAD, with every mass set to 25 u, under restraints that keep the channel whole, its back bonds free of anions, the anions apart and the film unpolarised. Then r²SCAN relaxed it for up to about eight steps at one k-point, with the channel's inner planes held, and lined up the two sides by the potentials at their atoms. The insulator's edges are medians over 6 cells of the glass alone, which PET-MAD quenched and r²SCAN relaxed. They are from PBE0 with 1/ε∞ of exact exchange, in one snapshot of PET-MAD's zero-point and 300 K vibrations. The channel's edges are HSE06's at r²SCAN's lattice, with the valence edge raised as spin–orbit coupling raises r²SCAN's. The code is our DFT code, but for the channel's lattice and spin–orbit shift and the glass's ε∞, which are VASP's.", "check_against_measurements": {"summary": "This method failed its check, against internal photoemission from one group on 12 channels and photoemission from seven groups on silicon. Between channels, a change in the insulator's conduction edge over the channel's valence edge was 0.68 eV off (root mean square), where 0.5 was allowed and predicting no change gives 0.70. A change of insulator was 0.69 eV off for electrons, against 0.64, and 0.87 for holes, against 0.92. Without silica, both were about twice as far off as predicting no change. Against internal photoemission, the conduction edges of insulators other than silica lay 0.5 eV too low on silicon, on average, and 0.5 eV too high on germanium. Barriers for holes were 0.7 eV too high on average, and Al₂O₃'s and HfO₂'s on silicon 0.9 to 2.3 eV too high. Nine of the alloy channels weren't compared, SiGe among them. The channel's gap, which the barrier for electrons subtracts, is unchecked, as are the density, the permittivity and the bonds.", "properties": {}}, "caveats": ["The potential feels no long-range field, and it sets where the ions near the interface end up, and so the interface's dipole. Melting eight pairs again in r²SCAN moved their mean barriers by up to 0.7 eV, and the standard errors leave that out.", "A stack has a gap if r²SCAN gives it over 0.3 eV at its one k-point. The others are averaged in, and the mean is unsound if they are the majority.", "By our own rule, a cell is partly crystallised if its cations' strongest Bragg peak is over half a perfect crystal's. Glassy ones have 0.15 to 0.4 of it, and some lie between.", "The hybrid's gaps of these glasses can miss those of real films by about 2 eV either way. Silica's is 9.9 eV against a measured 8.9 (Afanas'ev and Stesmans, 2000)."], "against_photoemission": "This very pair wasn't compared. In the check's Al₂O₃ on Ge, the insulator's conduction edge over the channel's valence edge is 0.58 eV above one group's measured value, and the barrier for holes is 0.48 eV above what follows from that group's gap of the insulator. This design may miss by another amount.", "this_stack": {"electron_barrier_ev": 1.581, "hole_barrier_ev": 3.628, "r2scan_gap_at_one_k_point_ev": 0.411}, "mean_of_all_stacks": {"electron_barrier_ev": 1.301, "hole_barrier_ev": 3.907, "percent_with_a_gap": 100.0}, "partly_crystallised": false, "strongest_bragg_peak_of_the_cations": 0.284, "mean_atom_of_the_channel_faces": {"bonds_to_insulator_anions": 1.938, "bonds_to_insulator_cations": 0.062, "bonds_along_the_face": 0.125, "share_with_under_four_bonds": 0.0}, "largest_force_left_ev_angstrom": 0.074, "quench_ps": 15.0, "structure_from_learned_potential": {"lattice_angstrom": [[11.361, 0.0, 0.0], [0.0, 11.361, 0.0], [0.0, 0.0, 32.91]], "sites_fractional": [["Ge", 0.9931, 0.996, 0.4337], ["Ge", 0.2684, 0.283, 0.4335], ["Ge", 0.0682, 0.5469, 0.4375], ["Ge", 0.2113, 0.7166, 0.4274], ["Ge", 0.524, 0.0176, 0.4234], ["Ge", 0.7304, 0.2269, 0.4292], ["Ge", 0.492, 0.4811, 0.4322], ["Ge", 0.7856, 0.782, 0.4247], ["Ge", 0.1325, 0.3896, 0.3892], ["Ge", 0.3735, 0.135, 0.3894], ["Ge", 0.1254, 0.8786, 0.3881], ["Ge", 0.3807, 0.6288, 0.3905], ["Ge", 0.6266, 0.3728, 0.3871], ["Ge", 0.8815, 0.1287, 0.3882], ["Ge", 0.6381, 0.882, 0.3827], ["Ge", 0.8955, 0.6226, 0.392], ["Ge", 0.0053, 0.2583, 0.3474], ["Ge", 0.253, 0.0039, 0.3467], ["Ge", 0.0028, 0.7522, 0.3448], ["Ge", 0.2578, 0.5067, 0.3449], ["Ge", 0.4996, 0.2524, 0.3447], ["Ge", 0.7604, 0.0084, 0.3428], ["Ge", 0.5035, 0.7527, 0.3461], ["Ge", 0.7571, 0.5033, 0.3481], ["Ge", 0.125, 0.125, 0.3021], ["Ge", 0.375, 0.375, 0.3021], ["Ge", 0.125, 0.625, 0.3021], ["Ge", 0.375, 0.875, 0.3021], ["Ge", 0.625, 0.125, 0.3021], ["Ge", 0.875, 0.375, 0.3021], ["Ge", 0.625, 0.625, 0.3021], ["Ge", 0.875, 0.875, 0.3021], ["Ge", 0.0, 0.0, 0.2589], ["Ge", 0.25, 0.25, 0.2589], ["Ge", 0.0, 0.5, 0.2589], ["Ge", 0.25, 0.75, 0.2589], ["Ge", 0.5, 0.0, 0.2589], ["Ge", 0.75, 0.25, 0.2589], ["Ge", 0.5, 0.5, 0.2589], ["Ge", 0.75, 0.75, 0.2589], ["Ge", 0.125, 0.375, 0.2158], ["Ge", 0.375, 0.125, 0.2158], ["Ge", 0.125, 0.875, 0.2158], ["Ge", 0.375, 0.625, 0.2158], ["Ge", 0.625, 0.375, 0.2158], ["Ge", 0.875, 0.125, 0.2158], ["Ge", 0.625, 0.875, 0.2158], ["Ge", 0.875, 0.625, 0.2158], ["Ge", 0.0, 0.25, 0.1726], ["Ge", 0.25, 0.0, 0.1726], ["Ge", 0.0, 0.75, 0.1726], ["Ge", 0.25, 0.5, 0.1726], ["Ge", 0.5, 0.25, 0.1726], ["Ge", 0.75, 0.0, 0.1726], ["Ge", 0.5, 0.75, 0.1726], ["Ge", 0.75, 0.5, 0.1726], ["Ge", 0.125, 0.125, 0.1295], ["Ge", 0.375, 0.375, 0.1295], ["Ge", 0.125, 0.625, 0.1295], ["Ge", 0.375, 0.875, 0.1295], ["Ge", 0.625, 0.125, 0.1295], ["Ge", 0.875, 0.375, 0.1295], ["Ge", 0.625, 0.625, 0.1295], ["Ge", 0.875, 0.875, 0.1295], ["Ge", 0.0044, 0.999, 0.0822], ["Ge", 0.252, 0.2467, 0.0839], ["Ge", 0.0046, 0.4974, 0.0849], ["Ge", 0.2478, 0.7479, 0.0863], ["Ge", 0.5061, 0.9975, 0.0829], ["Ge", 0.7525, 0.2467, 0.0837], ["Ge", 0.5149, 0.4882, 0.0851], ["Ge", 0.7459, 0.7473, 0.0878], ["Ge", 0.1278, 0.3698, 0.0392], ["Ge", 0.3693, 0.1141, 0.038], ["Ge", 0.1203, 0.858, 0.0388], ["Ge", 0.3823, 0.6216, 0.049], ["Ge", 0.6136, 0.3424, 0.0363], ["Ge", 0.8793, 0.124, 0.0371], ["Ge", 0.6242, 0.8585, 0.0405], ["Ge", 0.8598, 0.6134, 0.0466], ["Ge", 0.9939, 0.2672, 0.9907], ["Ge", 0.2722, 0.9545, 0.9964], ["Ge", 0.9587, 0.7468, 0.0011], ["Ge", 0.2802, 0.4906, 0.0033], ["Ge", 0.4136, 0.2494, 0.9781], ["Ge", 0.7699, 0.9638, 0.0002], ["Ge", 0.4782, 0.7426, 0.9975], ["Ge", 0.7735, 0.4582, 0.0021], ["O", 0.1168, 0.1539, 0.5599], ["O", 0.2067, 0.5745, 0.854], ["O", 0.853, 0.8414, 0.531], ["O", 0.847, 0.7292, 0.6042], ["O", 0.1197, 0.6748, 0.6606], ["O", 0.5539, 0.3847, 0.7788], ["Al", 0.4866, 0.9803, 0.7821], ["Ga", 0.4699, 0.482, 0.7475], ["Al", 0.6711, 0.1484, 0.938], ["Al", 0.854, 0.7918, 0.7701], ["O", 0.8127, 0.9356, 0.7566], ["O", 0.6939, 0.1042, 0.7376], ["O", 0.8467, 0.3967, 0.8921], ["Al", 0.8201, 0.9847, 0.5518], ["Al", 0.4504, 0.2935, 0.896], ["O", 0.9814, 0.193, 0.7147], ["Al", 0.9068, 0.5147, 0.9299], ["O", 0.8454, 0.9292, 0.6686], ["Ga", 0.1469, 0.2739, 0.6014], ["Ga", 0.0155, 0.6322, 0.7001], ["Al", 0.2321, 0.0323, 0.7702], ["Ga", 0.3317, 0.8989, 0.4872], ["Ga", 0.3462, 0.4929, 0.5873], ["O", 0.1381, 0.3569, 0.752], ["Ga", 0.8545, 0.2424, 0.8481], ["O", 0.7123, 0.9717, 0.5917], ["O", 0.876, 0.6177, 0.888], ["Al", 0.0984, 0.2138, 0.7478], ["O", 0.5745, 0.7907, 0.845], ["O", 0.7138, 0.7175, 0.7718], ["O", 0.6134, 0.7394, 0.6308], ["O", 0.6269, 0.5046, 0.6565], ["O", 0.8704, 0.8585, 0.978], ["Al", 0.3643, 0.3289, 0.6674], ["O", 0.1618, 0.6109, 0.7378], ["Ga", 0.1187, 0.5311, 0.5417], ["Ga", 0.9856, 0.6939, 0.8529], ["O", 0.8506, 0.1145, 0.8172], ["O", 0.6483, 0.3322, 0.533], ["Ga", 0.5152, 0.6322, 0.6614], ["O", 0.4826, 0.8362, 0.7606], ["O", 0.4435, 0.1779, 0.8601], ["Al", 0.1114, 0.0066, 0.5856], ["O", 0.4809, 0.9646, 0.6028], ["Ga", 0.5918, 0.8542, 0.5895], ["O", 0.8619, 0.7711, 0.8243], ["Ga", 0.7253, 0.7415, 0.5181], ["O", 0.378, 0.8507, 0.9774], ["O", 0.6217, 0.245, 0.6108], ["O", 0.5958, 0.8049, 0.5385], ["O", 0.216, 0.345, 0.8404], ["O", 0.188, 0.2557, 0.4767], ["Al", 0.8463, 0.584, 0.5794], ["Al", 0.2291, 0.474, 0.7465], ["Ga", 0.5582, 0.1316, 0.7081], ["O", 0.625, 0.1189, 0.4458], ["O", 0.9187, 0.4066, 0.9798], ["O", 0.207, 0.1113, 0.8755], ["O", 0.2234, 0.0169, 0.9516], ["O", 0.4738, 0.4597, 0.5538], ["Al", 0.2689, 0.6911, 0.6539], ["Al", 0.7388, 0.9728, 0.7068], ["O", 0.8357, 0.4679, 0.6136], ["O", 0.2529, 0.6184, 0.5557], ["O", 0.7346, 0.587, 0.5414], ["O", 0.3425, 0.5067, 0.7842], ["O", 0.6633, 0.8342, 0.7016], ["O", 0.3452, 0.4316, 0.7095], ["O", 0.1284, 0.1296, 0.794], ["O", 0.5289, 0.2289, 0.9406], ["O", 0.8392, 0.6603, 0.6833], ["Ga", 0.9667, 0.7885, 0.569], ["Ga", 0.9485, 0.3211, 0.6867], ["O", 0.9541, 0.4787, 0.696], ["O", 0.5129, 0.6507, 0.9557], ["Al", 0.1412, 0.2078, 0.84], ["O", 0.8018, 0.295, 0.4685], ["O", 0.384, 0.755, 0.6844], ["O", 0.9504, 0.9769, 0.5846], ["O", 0.2781, 0.0434, 0.5055], ["Ga", 0.7069, 0.3781, 0.9196], ["O", 0.3725, 0.5827, 0.6357], ["O", 0.3057, 0.8743, 0.8546], ["Ga", 0.6109, 0.4873, 0.5238], ["O", 0.3707, 0.697, 0.8867], ["O", 0.6411, 0.054, 0.6677], ["Ga", 0.1218, 0.6175, 0.9299], ["Al", 0.7848, 0.2577, 0.5206], ["O", 0.3538, 0.0356, 0.8038], ["Al", 0.152, 0.1336, 0.5055], ["O", 0.2411, 0.236, 0.6515], ["Ga", 0.8007, 0.5089, 0.6688], ["O", 0.7471, 0.5148, 0.9512], ["O", 0.3175, 0.2449, 0.9327], ["O", 0.3965, 0.4463, 0.8886], ["O", 0.9903, 0.6375, 0.9629], ["Al", 0.2255, 0.7377, 0.8601], ["O", 0.8852, 0.888, 0.4447], ["O", 0.4778, 0.976, 0.8826], ["O", 0.4013, 0.407, 0.9823], ["O", 0.981, 0.7477, 0.7428], ["O", 0.4477, 0.1734, 0.5463], ["Ga", 0.402, 0.5802, 0.9234], ["O", 0.2347, 0.7758, 0.4759], ["O", 0.5636, 0.536, 0.4739], ["O", 0.2912, 0.7907, 0.6136], ["Al", 0.8407, 0.4989, 0.8496], ["Ga", 0.3697, 0.8833, 0.7175], ["O", 0.1168, 0.8518, 0.5632], ["O", 0.1933, 0.4124, 0.5756], ["O", 0.1145, 0.762, 0.8196], ["O", 0.3808, 0.3818, 0.449], ["Ga", 0.5144, 0.2984, 0.5693], ["O", 0.0579, 0.4771, 0.9126], ["O", 0.2283, 0.8838, 0.7505], ["O", 0.6084, 0.0333, 0.8099], ["O", 0.5045, 0.2714, 0.6875], ["Al", 0.5968, 0.7472, 0.7395], ["O", 0.7841, 0.1066, 0.5258], ["Al", 0.205, 0.0939, 0.6724], ["O", 0.0108, 0.3054, 0.6316], ["Ga", 0.084, 0.4411, 0.8579], ["O", 0.4112, 0.3608, 0.618], ["Al", 0.6827, 0.1028, 0.6194], ["O", 0.7799, 0.3415, 0.6764], ["O", 0.7248, 0.709, 0.4648], ["O", 0.6976, 0.5573, 0.8379], ["O", 0.2604, 0.5782, 0.9558], ["O", 0.311, 0.9788, 0.6735], ["O", 0.104, 0.7404, 0.895], ["O", 0.0856, 0.0462, 0.641], ["Ga", 0.6351, 0.4086, 0.8246], ["Ga", 0.1331, 0.7501, 0.7656], ["Al", 0.2548, 0.7727, 0.5621], ["O", 0.9882, 0.6191, 0.5585], ["Ga", 0.3796, 0.036, 0.5549], ["O", 0.0639, 0.2151, 0.9471], ["O", 0.3632, 0.8642, 0.5404], ["O", 0.6946, 0.1384, 0.8852], ["Ga", 0.9243, 0.0373, 0.638], ["Al", 0.5727, 0.0833, 0.8605], ["O", 0.4508, 0.0379, 0.7332], ["Ga", 0.6244, 0.3429, 0.6557], ["Al", 0.1927, 0.15, 0.9291], ["Ga", 0.7668, 0.7784, 0.6543], ["O", 0.5955, 0.3602, 0.8784], ["O", 0.8897, 0.3203, 0.5524], ["Ga", 0.7022, 0.7155, 0.8298], ["O", 0.0794, 0.5057, 0.4882], ["O", 0.9807, 0.5331, 0.8272], ["O", 0.7507, 0.2651, 0.956], ["O", 0.8306, 0.1624, 0.6224], ["Ga", 0.319, 0.4714, 0.8388], ["O", 0.2648, 0.0224, 0.5956], ["O", 0.0442, 0.0514, 0.4792], ["O", 0.6805, 0.0146, 0.961], ["O", 0.0121, 0.2791, 0.8538], ["Al", 0.4508, 0.8242, 0.8722], ["Al", 0.3399, 0.0332, 0.8597], ["O", 0.7909, 0.3654, 0.8189], ["Al", 0.7519, 0.0557, 0.7851], ["O", 0.4553, 0.9127, 0.4535], ["Al", 0.8763, 0.3127, 0.6038], ["Al", 0.3495, 0.9269, 0.6261], ["O", 0.5356, 0.6123, 0.7209], ["O", 0.2061, 0.1174, 0.7251]]}, "structure_after_r2scan": {"lattice_angstrom": [[11.361, 0.0, 0.0], [0.0, 11.361, 0.0], [0.0, 0.0, 32.91]], "sites_fractional": [["Ge", 0.9815, 0.9921, 0.4355], ["Ge", 0.26, 0.2807, 0.4353], ["Ge", 0.06, 0.5479, 0.4384], ["Ge", 0.2048, 0.7158, 0.4287], ["Ge", 0.5162, 0.017, 0.4273], ["Ge", 0.7215, 0.228, 0.4311], ["Ge", 0.4793, 0.4802, 0.4341], ["Ge", 0.7761, 0.7796, 0.4271], ["Ge", 0.1256, 0.3884, 0.39], ["Ge", 0.3676, 0.1325, 0.3903], ["Ge", 0.1199, 0.8781, 0.389], ["Ge", 0.3737, 0.6284, 0.3912], ["Ge", 0.62, 0.3753, 0.3887], ["Ge", 0.8743, 0.1289, 0.3895], ["Ge", 0.6299, 0.8814, 0.3847], ["Ge", 0.8871, 0.6221, 0.3928], ["Ge", 0.0018, 0.2552, 0.3477], ["Ge", 0.2493, 0.0012, 0.3469], ["Ge", 0.9988, 0.7497, 0.3459], ["Ge", 0.2541, 0.5036, 0.3457], ["Ge", 0.497, 0.2506, 0.346], ["Ge", 0.7557, 0.0052, 0.3443], ["Ge", 0.5002, 0.7501, 0.3466], ["Ge", 0.7532, 0.5013, 0.3483], ["Ge", 0.125, 0.125, 0.3021], ["Ge", 0.375, 0.375, 0.3021], ["Ge", 0.125, 0.625, 0.3021], ["Ge", 0.375, 0.875, 0.3021], ["Ge", 0.625, 0.125, 0.3021], ["Ge", 0.875, 0.375, 0.3021], ["Ge", 0.625, 0.625, 0.3021], ["Ge", 0.875, 0.875, 0.3021], ["Ge", 0.0, 0.0, 0.2589], ["Ge", 0.25, 0.25, 0.2589], ["Ge", 0.0, 0.5, 0.2589], ["Ge", 0.25, 0.75, 0.2589], ["Ge", 0.5, 0.0, 0.2589], ["Ge", 0.75, 0.25, 0.2589], ["Ge", 0.5, 0.5, 0.2589], ["Ge", 0.75, 0.75, 0.2589], ["Ge", 0.125, 0.375, 0.2158], ["Ge", 0.375, 0.125, 0.2158], ["Ge", 0.125, 0.875, 0.2158], ["Ge", 0.375, 0.625, 0.2158], ["Ge", 0.625, 0.375, 0.2158], ["Ge", 0.875, 0.125, 0.2158], ["Ge", 0.625, 0.875, 0.2158], ["Ge", 0.875, 0.625, 0.2158], ["Ge", 0.0, 0.25, 0.1726], ["Ge", 0.25, 0.0, 0.1726], ["Ge", 0.0, 0.75, 0.1726], ["Ge", 0.25, 0.5, 0.1726], ["Ge", 0.5, 0.25, 0.1726], ["Ge", 0.75, 0.0, 0.1726], ["Ge", 0.5, 0.75, 0.1726], ["Ge", 0.75, 0.5, 0.1726], ["Ge", 0.125, 0.125, 0.1295], ["Ge", 0.375, 0.375, 0.1295], ["Ge", 0.125, 0.625, 0.1295], ["Ge", 0.375, 0.875, 0.1295], ["Ge", 0.625, 0.125, 0.1295], ["Ge", 0.875, 0.375, 0.1295], ["Ge", 0.625, 0.625, 0.1295], ["Ge", 0.875, 0.875, 0.1295], ["Ge", 0.003, 0.0, 0.0834], ["Ge", 0.2499, 0.2489, 0.0853], ["Ge", 0.0043, 0.499, 0.0868], ["Ge", 0.2467, 0.7496, 0.0873], ["Ge", 0.5051, 0.9982, 0.0836], ["Ge", 0.7499, 0.2475, 0.0848], ["Ge", 0.5121, 0.4895, 0.0861], ["Ge", 0.7431, 0.7515, 0.0886], ["Ge", 0.1264, 0.3739, 0.041], ["Ge", 0.364, 0.1132, 0.0408], ["Ge", 0.1185, 0.8593, 0.0401], ["Ge", 0.3791, 0.6226, 0.05], ["Ge", 0.6076, 0.3429, 0.0378], ["Ge", 0.8755, 0.1249, 0.0391], ["Ge", 0.6223, 0.8616, 0.0399], ["Ge", 0.863, 0.6197, 0.0499], ["Ge", 0.9874, 0.2719, 0.9961], ["Ge", 0.2684, 0.9571, 0.9989], ["Ge", 0.96, 0.7496, 0.0033], ["Ge", 0.2759, 0.4935, 0.0043], ["Ge", 0.4112, 0.2489, 0.9831], ["Ge", 0.7689, 0.9684, 0.0005], ["Ge", 0.4736, 0.7432, 0.9989], ["Ge", 0.769, 0.4653, 0.0103], ["O", 0.0907, 0.156, 0.5613], ["O", 0.1892, 0.5899, 0.8671], ["O", 0.822, 0.8416, 0.5336], ["O", 0.8212, 0.7268, 0.6066], ["O", 0.0894, 0.6795, 0.6643], ["O", 0.5199, 0.4054, 0.7894], ["Al", 0.4586, 0.9891, 0.7837], ["Ga", 0.4329, 0.4886, 0.7541], ["Al", 0.6631, 0.1554, 0.9389], ["Al", 0.8264, 0.7939, 0.7721], ["O", 0.7816, 0.9355, 0.7573], ["O", 0.6603, 0.1026, 0.7372], ["O", 0.832, 0.4174, 0.9005], ["Al", 0.7909, 0.9854, 0.5536], ["Al", 0.4327, 0.3025, 0.9015], ["O", 0.9436, 0.1946, 0.7185], ["Al", 0.895, 0.5312, 0.9363], ["O", 0.8128, 0.9278, 0.6697], ["Ga", 0.1165, 0.2751, 0.6036], ["Ga", 0.9838, 0.6336, 0.7026], ["Al", 0.2035, 0.0364, 0.7731], ["Ga", 0.3199, 0.8978, 0.4904], ["Ga", 0.3186, 0.4955, 0.5911], ["O", 0.1033, 0.3545, 0.7564], ["Ga", 0.8128, 0.2324, 0.8508], ["O", 0.6813, 0.9726, 0.593], ["O", 0.8622, 0.633, 0.8936], ["Al", 0.0615, 0.2123, 0.7512], ["O", 0.5618, 0.809, 0.8507], ["O", 0.6856, 0.721, 0.7761], ["O", 0.5818, 0.7429, 0.6335], ["O", 0.5954, 0.5099, 0.661], ["O", 0.8717, 0.8621, 0.9812], ["Al", 0.3328, 0.3318, 0.6714], ["O", 0.1293, 0.6095, 0.7411], ["Ga", 0.0943, 0.5317, 0.5437], ["Ga", 0.9694, 0.702, 0.8569], ["O", 0.8245, 0.1219, 0.8131], ["O", 0.6209, 0.3328, 0.5356], ["Ga", 0.4838, 0.6368, 0.6654], ["O", 0.4549, 0.8422, 0.765], ["O", 0.4273, 0.1956, 0.8622], ["Al", 0.0808, 0.0091, 0.5871], ["O", 0.4511, 0.9676, 0.6054], ["Ga", 0.5599, 0.8553, 0.5911], ["O", 0.8438, 0.7745, 0.8263], ["Ga", 0.6959, 0.74, 0.5196], ["O", 0.3761, 0.8552, 0.9803], ["O", 0.5904, 0.2475, 0.6138], ["O", 0.5652, 0.7977, 0.5412], ["O", 0.1718, 0.349, 0.8466], ["O", 0.1752, 0.2545, 0.4778], ["Al", 0.8204, 0.5822, 0.5814], ["Al", 0.1933, 0.4717, 0.7505], ["Ga", 0.5254, 0.1305, 0.7073], ["O", 0.6165, 0.1211, 0.4479], ["O", 0.9089, 0.4098, 0.9873], ["O", 0.1898, 0.1213, 0.8795], ["O", 0.2195, 0.0215, 0.9544], ["O", 0.4491, 0.4638, 0.5584], ["Al", 0.2382, 0.6944, 0.657], ["Al", 0.7048, 0.9701, 0.7073], ["O", 0.8049, 0.4689, 0.6166], ["O", 0.2257, 0.6203, 0.5596], ["O", 0.7081, 0.5871, 0.544], ["O", 0.3, 0.5074, 0.7898], ["O", 0.6303, 0.8323, 0.7047], ["O", 0.3137, 0.4302, 0.7151], ["O", 0.0981, 0.13, 0.798], ["O", 0.516, 0.2188, 0.943], ["O", 0.8081, 0.6627, 0.6866], ["Ga", 0.938, 0.7876, 0.5702], ["Ga", 0.9143, 0.3219, 0.6893], ["O", 0.9232, 0.48, 0.6986], ["O", 0.5027, 0.65, 0.9571], ["Al", 0.1069, 0.2057, 0.8445], ["O", 0.7832, 0.2985, 0.472], ["O", 0.353, 0.7568, 0.6883], ["O", 0.9204, 0.9785, 0.5865], ["O", 0.2565, 0.041, 0.5078], ["Ga", 0.6943, 0.3952, 0.9281], ["O", 0.3416, 0.5858, 0.6397], ["O", 0.288, 0.8889, 0.8583], ["Ga", 0.5843, 0.4884, 0.5266], ["O", 0.3576, 0.7147, 0.8912], ["O", 0.6074, 0.0506, 0.668], ["Ga", 0.1178, 0.6162, 0.9262], ["Al", 0.7588, 0.2605, 0.5233], ["O", 0.3278, 0.0481, 0.8061], ["Al", 0.1327, 0.1346, 0.5069], ["O", 0.2105, 0.2384, 0.6548], ["Ga", 0.7697, 0.5109, 0.6715], ["O", 0.7402, 0.5284, 0.9605], ["O", 0.3072, 0.2515, 0.9386], ["O", 0.3729, 0.4507, 0.8903], ["O", 0.9909, 0.6404, 0.9658], ["Al", 0.2081, 0.7532, 0.8645], ["O", 0.876, 0.8835, 0.4478], ["O", 0.4601, 0.9939, 0.8851], ["O", 0.399, 0.4075, 0.9863], ["O", 0.9542, 0.7504, 0.7458], ["O", 0.4087, 0.1811, 0.552], ["Ga", 0.3891, 0.5884, 0.9235], ["O", 0.2263, 0.7739, 0.4775], ["O", 0.5396, 0.5406, 0.4773], ["O", 0.2601, 0.7939, 0.617], ["Al", 0.8161, 0.5105, 0.857], ["Ga", 0.3403, 0.8868, 0.7204], ["O", 0.0878, 0.8526, 0.5655], ["O", 0.1651, 0.4141, 0.5789], ["O", 0.0987, 0.7612, 0.8226], ["O", 0.3735, 0.3765, 0.4514], ["Ga", 0.4868, 0.3025, 0.5718], ["O", 0.0407, 0.4753, 0.9191], ["O", 0.2022, 0.8869, 0.7549], ["O", 0.5814, 0.045, 0.8108], ["O", 0.4734, 0.2742, 0.6908], ["Al", 0.5667, 0.7494, 0.7439], ["O", 0.7561, 0.1102, 0.5295], ["Al", 0.1726, 0.0958, 0.6748], ["O", 0.9803, 0.305, 0.6344], ["Ga", 0.0335, 0.421, 0.8668], ["O", 0.3835, 0.3665, 0.6228], ["Al", 0.6512, 0.104, 0.6205], ["O", 0.7461, 0.3437, 0.6795], ["O", 0.7058, 0.7102, 0.4664], ["O", 0.6743, 0.5711, 0.8467], ["O", 0.2516, 0.5791, 0.9574], ["O", 0.279, 0.9811, 0.6761], ["O", 0.0854, 0.7561, 0.8992], ["O", 0.0538, 0.0485, 0.6432], ["Ga", 0.6051, 0.4254, 0.8342], ["Ga", 0.1071, 0.7508, 0.7679], ["Al", 0.2265, 0.7747, 0.5652], ["O", 0.962, 0.6177, 0.5604], ["Ga", 0.3496, 0.0386, 0.5577], ["O", 0.0543, 0.2175, 0.9523], ["O", 0.337, 0.8644, 0.5446], ["O", 0.6827, 0.1537, 0.8842], ["Ga", 0.8927, 0.0371, 0.6397], ["Al", 0.553, 0.0991, 0.8611], ["O", 0.4187, 0.0408, 0.7347], ["Ga", 0.59, 0.3485, 0.658], ["Al", 0.1833, 0.1559, 0.9335], ["Ga", 0.7371, 0.777, 0.6554], ["O", 0.5762, 0.3784, 0.8895], ["O", 0.8615, 0.3241, 0.5557], ["Ga", 0.6832, 0.7268, 0.8341], ["O", 0.0646, 0.5082, 0.4896], ["O", 0.9579, 0.5306, 0.8342], ["O", 0.7352, 0.272, 0.9601], ["O", 0.7988, 0.1633, 0.6252], ["Ga", 0.2765, 0.4742, 0.8445], ["O", 0.2335, 0.024, 0.5982], ["O", 0.0242, 0.0514, 0.4817], ["O", 0.6899, 0.0189, 0.9586], ["O", 0.9721, 0.2627, 0.8616], ["Al", 0.4345, 0.841, 0.8758], ["Al", 0.3212, 0.0477, 0.8618], ["O", 0.7582, 0.3718, 0.8296], ["Al", 0.7228, 0.0588, 0.7836], ["O", 0.4543, 0.9238, 0.4631], ["Al", 0.8458, 0.3137, 0.6067], ["Al", 0.3189, 0.9302, 0.6286], ["O", 0.5009, 0.6154, 0.7265], ["O", 0.1687, 0.1167, 0.7279]]}, "definitions": "The barrier for holes is the channel's valence edge less the insulator's, and that for electrons is the insulator's conduction edge less the channel's. By our own rule, the glass's valence edge passes over one filled level for every 20 anions, which in oxides usually puts it 0.2 to 0.7 eV under the highest, and with nitrogen can put it further. Its conduction edge passes over up to as many empty levels that are spread over fewer than ten atoms.", "run_times": ["r²SCAN and HSE06 on the channel's crystal in our DFT code (8 atoms): 44 s on 16 vCPUs (Intel Xeon).", "melt, quench and vibrations of the glass with PET-MAD, 6 runs (125 atoms): 2,563 to 3,198 s each on 4 vCPUs (AMD EPYC).", "r²SCAN relaxation of the glass in our DFT code, 6 runs (125 atoms): 83 to 258 s each on 16 vCPUs (AMD EPYC).", "levels of the glass in our DFT code, once with HSE06 and twice with dielectric-dependent PBE0, 6 runs (125 atoms): 264 to 330 s each on 16 vCPUs (AMD EPYC).", "melt and quench of the insulator on the channel with PET-MAD, 10 runs (254 atoms): 1,251 to 1,963 s each on 16 vCPUs (AMD EPYC).", "r²SCAN relaxation of the stack in our DFT code, 10 runs (254 atoms): 256 to 722 s each on 16 vCPUs (AMD EPYC, Intel Xeon)."]}